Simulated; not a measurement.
{"formula": "HgCd(SeCN)4", "space_group": "I-4", "property": "Bader charges", "method": {"name": "r²SCAN, with Bader's analysis of the density", "program": "our DFT code", "known_error": "In our tests on over 100 crystals, our DFT code's and VASP's mean charges of an element differed by 0.01 e in the median, and by about 0.3 e at most, in perchlorates, where our DFT code's match a calculation with all the electrons."}, "notes": ["A Bader charge is not an oxidation state: in a salt it's usually smaller, and in an alloy it also counts how the atoms share the space.", "Our own script averages the atoms' charges, and gives any maximum of the density on a bond between two like atoms of a non-metal or metalloid to those atoms.", "The values leave out spin–orbit coupling.", "The remaining notes are on the crystal's structure and ground state.", "The gap in r²SCAN is typically 20 to 30% too narrow, by our tests."], "values": {"mean_charges_e": {"Hg": 0.47, "Cd": 1.4, "C": 0.79, "N": -1.4, "Se": 0.14}, "mean_basin_volumes_Å3": {"Hg": 25.1, "Cd": 18.7, "C": 12.1, "N": 21.7, "Se": 34.5}}, "structure": {"cell": {"a": 11.777, "c": 4.634}, "sites": [["Hg", "2a", 0, 0, 0], ["Cd", "2c", 0, 0.5, 0.25], ["C", "8g", 0.0777, 0.272, 0.872], ["N", "8g", 0.0488, 0.354, 0.9908], ["Se", "8g", 0.1239, 0.1476, 0.6812]], "relaxed_in": "r²SCAN", "starting_structure": "a calculated one from the Materials Project"}, "ground_state": {"method": "r²SCAN", "program": "our DFT code", "energy_above_hull_meV_per_atom": 392, "magnetic_order": "none"}, "run_times": {"this_property": ["Our DFT code, r²SCAN single point with Bader charges (14 atoms, 160 k-points): 23 s on 4 vCPUs (AMD EPYC)."]}}